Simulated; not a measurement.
{"formula": "Na2MgSiO4", "space_group": "Pna2_1", "property": "orbital make-up of the electronic states", "method": {"name": "r²SCAN, with Löwdin's projections of the states", "program": "our DFT code", "known_error": "In our tests on 61 crystals, our DFT code and VASP agreed within 0.05 eV on a centre and 1 point on a share nine times in ten, but another choice of orbitals often changes a share by 10 to 60% of itself, and typically moves a centre by 0.1 eV, or by 0.3 for an early metal's d and 0.7 for a metal's p."}, "notes": ["Our DFT code projects the states on free atoms' orbitals, made orthogonal by Löwdin's method, and our own script averages over energy, so counts and shares are approximate.", "A shell's centre is the mean energy of the middle 80% of its filled states, over all its element's atoms, and its marks are the means around their 10% and 90% points. Its count includes its share of the bonds, so a formally empty shell has one too.", "What a shell has below the lowest energy that is counted, as in the 2s bands of N, O and F, is left out, so its count can be short.", "Energies are from the valence-band top, and states are counted down to −12 eV. A shell may have gaps between its marks, so its centre is a mean and needn't be a level. Weight in a distant band can pull a mark far out, and the centre too.", "The shares of the highest filled and the lowest empty state are means over any states that are degenerate with them. Those within 0.3 eV can differ, since a flatter band nearby can outweigh that state.", "The remaining notes are on the crystal's structure and ground state.", "The gap in r²SCAN is typically 20 to 30% too narrow, by our tests."], "caution": "Some of these results are doubtful; see the notes after them.", "structure": {"cell": {"a": 10.91, "b": 5.267, "c": 7.038}, "sites": [["Na", "4a", 0.0892, 0.237, 0], ["Na", "4a", 0.1572, 0.7088, 0.2461], ["Mg", "4a", 0.1577, 0.6979, 0.75], ["Si", "4a", 0.0939, 0.194, 0.498], ["O", "4a", 0.0526, 0.7473, 0.9696], ["O", "4a", 0.111, 0.8875, 0.5273], ["O", "4a", 0.1444, 0.338, 0.6884], ["O", "4a", 0.1707, 0.2778, 0.3074]], "relaxed_in": "r²SCAN", "starting_structure": "a measured one from the Crystallography Open Database"}, "values": {"filled_shells": {"Si 3p": {"electrons_per_atom": 0.9, "centre_eV": -3.27, "lower_mark_eV": -3.8, "upper_mark_eV": -1.8}, "O 2p": {"electrons_per_atom": 5.3, "centre_eV": -1.74, "lower_mark_eV": -4.1, "upper_mark_eV": -0.2}}, "shares_within_0.3_eV_of_the_valence_band_top_percent": {"O 2p": 98, "the rest": 2}, "shares_within_0.3_eV_of_the_conduction_band_bottom_percent": {"O 2p": 2, "the rest": 98}, "shares_of_the_highest_filled_state_percent": {"O 2p": 99, "the rest": 1}, "shares_of_the_lowest_empty_state_percent": {"the rest": 100}}, "ground_state": {"method": "r²SCAN", "program": "our DFT code", "energy_above_hull_meV_per_atom": 0, "magnetic_order": "none"}, "notes_on_the_results": {"notes": ["The rest of the states lies in shells that aren't named, such as most elements' outer s, or in no orbital, as between the atoms. At the conduction-band bottom it is so large that the named shells are a poor description. Most metals' empty p shells aren't projected on, so their neighbours' counts and shares take in part of that weight."]}, "run_times": {"this_property": ["Our DFT code, r²SCAN single point with density of states (32 atoms, 60 k-points, 440-point k-mesh for the density of states): 69 s on 16 vCPUs (AMD EPYC)."]}}